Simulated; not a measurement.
{"formula": "ZnSiAsP", "space_group": "Cc", "property": "lattice thermal conductivity", "of": {"temperature_K": 600}, "method": {"name": "the phonons' Boltzmann equation with three-phonon, four-phonon and isotope scattering, and wave-like tunnelling between branches, on forces from r²SCAN", "program": "The DFT code, phono3py 4.13 and FourPhonon 1.3, with our own scripts for the force constants", "known_error": "In our test of r²SCAN near 300 K on 44 crystals that are bonded in three dimensions, it lay typically 13% above single crystals' measured values and 50% above polycrystals', and one in ten was off by a factor of 2."}, "notes": ["As and P are ordered here on sites with like surroundings, over which a real sample may mix them at random. The conductivity is the ordered model's. Scattering by disorder is left out, so the disordered alloy's may be several times lower, above all where it mixes unlike masses.", "The conductivity is a mean over directions, for the perfect lattice as it is at 0 K, whether or not that survives to this temperature.", "The force constants were fitted to the forces in 178 randomly displaced supercells, with Born charges found by perturbation theory with r²SCAN.", "The strongest bonds set the cubic forces' share, which says little of a loosely held atom.", "The carriers' medians are weighted by the heat that each mode carries, and that of the free path needn't be the product of the other two. These medians follow whichever modes still carry the heat, so more scattering can raise them.", "Branches are counted from the lowest at each wavevector.", "The phonons' mesh has 1,458 wavevectors, and a listed mode's share of the heat is that of all its equivalent wavevectors together. The modes nearest Γ also stand for the longer waves that the mesh misses, so their shares, and those of the lowest frequencies, depend on the mesh.", "Tunnelling between branches is in the conductivity, and is left out of the shares of the heat and of the medians.", "The grains' walls are taken to scatter every phonon. The values by axis within one grain have the bulk crystal's tunnelling.", "Wavevectors q are in the reciprocal axes of the conventional cell. After ≡ comes the shortest equivalent one.", "The remaining notes are on the crystal's structure and ground state.", "The gap in r²SCAN is typically 20 to 30% too narrow, by our tests."], "structure": {"cell": {"a": 7.771, "b": 7.766, "c": 6.576, "beta": 125.75}, "sites": [["Zn", "4a", 0, 0.1338, 0], ["Si", "4a", 0.0137, 0.3803, 0.4998], ["As", "4a", 0.1403, 0.1307, 0.7499], ["P", "4a", 0.1256, 0.3842, 0.2502]], "relaxed_in": "r²SCAN", "starting_structure": "a calculated one from the Open Quantum Materials Database"}, "values": {"conductivity_W_per_m_K": 10, "conductivity_by_axis_W_per_m_K": {"a": 10, "b": 9.5, "c": 11}, "isotopically_pure_conductivity_W_per_m_K": 10, "conductivity_in_100_nm_grains_W_per_m_K": 4.3, "conductivity_by_axis_within_one_100_nm_grain_W_per_m_K": {"a": 4.5, "b": 4.2, "c": 4.5}, "frequency_below_which_heat_is_carried_in_100_nm_grains_cm-1": {"50%": 68, "90%": 171}, "percent_of_heat_by_the_lowest_three_branches_in_100_nm_grains": 73, "lattice_thermal_diffusivity_mm2_per_s": 5.1, "isochoric_heat_capacity_MJ_per_m3_K": 1.98, "heat_carriers": {"median_free_path_nm": 170, "median_speed_km_per_s": 3.2, "median_lifetime_ps": 50, "percent_of_heat_capacity_that_carries_half_the_heat": 0.48}, "frequency_below_which_heat_is_carried_cm-1": {"50%": 48, "90%": 107}, "percent_of_heat_by_frequency_cm-1": {"0 to 20": 9, "20 to 40": 29, "40 to 60": 29, "60 to 80": 18, "80 to 100": 4, "100 to 120": 2, "120 to 140": 2, "140 to 160": 1, "160 to 180": 2, "over 180": 4}, "percent_of_heat_by_branch": {"1": 35, "2": 31, "3": 22, "4": 1, "5": 2, "6": 1, "7 to 24": 8}, "modes_that_carry_the_most_heat": [{"branch": 3, "at": "q = (1/9, 1/9, 0)", "equivalent_wavevectors": 4, "frequency_cm-1": 46, "speed_km_per_s": 5.9, "lifetime_ps": 64, "percent_of_heat": 2.5}, {"branch": 1, "at": "q = (0, 1/9, 0)", "equivalent_wavevectors": 2, "frequency_cm-1": 14, "speed_km_per_s": 3.0, "lifetime_ps": 470, "percent_of_heat": 2.3}, {"branch": 3, "at": "q = (1/9, 1/9, −1/9)", "equivalent_wavevectors": 4, "frequency_cm-1": 46, "speed_km_per_s": 5.8, "lifetime_ps": 59, "percent_of_heat": 2.2}, {"branch": 2, "at": "q = (1/9, 0, −1/9)", "equivalent_wavevectors": 2, "frequency_cm-1": 20, "speed_km_per_s": 3.3, "lifetime_ps": 290, "percent_of_heat": 2.1}, {"branch": 3, "at": "q = (0, 0, 1/9)", "equivalent_wavevectors": 2, "frequency_cm-1": 39, "speed_km_per_s": 5.4, "lifetime_ps": 100, "percent_of_heat": 2.1}, {"branch": 3, "at": "q = (1/9, 0, 0)", "equivalent_wavevectors": 2, "frequency_cm-1": 38, "speed_km_per_s": 6.4, "lifetime_ps": 74, "percent_of_heat": 2.1}, {"branch": 2, "at": "q = (0, 0, 1/9)", "equivalent_wavevectors": 2, "frequency_cm-1": 27, "speed_km_per_s": 3.8, "lifetime_ps": 210, "percent_of_heat": 2.0}, {"branch": 2, "at": "q = (0, 1/9, 1/9)", "equivalent_wavevectors": 4, "frequency_cm-1": 30, "speed_km_per_s": 3.4, "lifetime_ps": 150, "percent_of_heat": 2.0}], "heat_capacity_weighted_anharmonic_linewidth_percent_of_frequency": 1.6, "cubic_forces_at_classical_thermal_displacements_percent_of_harmonic": 22, "four_phonon_percent_of_heat_carrying_phonons_scattering": 12, "tunnelling_percent_of_conductivity": 1}, "ground_state": {"method": "r²SCAN", "program": "dft", "energy_above_hull_meV_per_atom": 4, "magnetic_order": "none"}, "notes_on_the_results": {"notes": ["The conductivity would be 14% higher without four-phonon scattering, and 1% lower in the relaxation-time approximation.", "Our own correction for the longest sound waves, which phono3py's mesh samples poorly, gives 15% of the conductivity.", "By the fitted force constants, the lowest optical mode at Γ is 92 cm⁻¹, moving the atoms mostly along a, with 58% of its kinetic energy on Zn and 32% on As; and the lowest mode of the waves that double the cell, at the zone-boundary point q = (1, 0, 0) ≡ (0, 1, 0), is 72 cm⁻¹, with 53% of its kinetic energy on Zn and 41% on As.", "A separate calculation of its harmonic spectrum, by frozen waves, found no imaginary mode at its own wavevectors."]}, "run_times": {"this_property": ["Drawing of randomly displaced supercells: 2 s on 4 vCPUs (AMD EPYC).", "r²SCAN single point, 74 runs: from 8 s (40 atoms, 9 k-points) to 21 s (40 atoms, 12 k-points) on 16 vCPUs (AMD EPYC), summing to 16 min.", "r²SCAN single point, 108 runs: from 13 s (24 atoms, 12 k-points) to 36 s (32 atoms, 12 k-points) on 4 vCPUs (AMD EPYC), summing to 44 min.", "r²SCAN DFPT permittivity and Born charges with their ground state (8 atoms, 128 k-points, 432-point k-mesh for the density and further k-points of its own for the field's response): 2.7 min on 16 vCPUs (Intel Xeon).", "phono3py and FourPhonon, phonon Boltzmann transport with three-phonon scattering and randomly sampled four-phonon processes, after a fit of force constants to given forces (8 atoms, 1,458 three-phonon q-points): 4.8 min on 16 vCPUs (AMD EPYC).", "Together these used 9.2 vCPU-hours."]}}